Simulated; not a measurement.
{"formula": "Nb4W3Mn", "space_group": "P4/mmm", "property": "Bader charges", "method": {"name": "r²SCAN, with Bader's analysis of the density", "program": "our DFT code", "known_error": "In our tests on over 100 crystals, our DFT code's and VASP's mean charges of an element differed by 0.01 e in the median, and by about 0.3 e at most, in perchlorates, where our DFT code's match a calculation with all the electrons."}, "notes": ["Sites are numbered by element in the order of the structure's list, and are given only where an element's atoms differ by 0.05 e or more.", "A Bader charge is not an oxidation state: in a salt it's usually smaller, and in an alloy it also counts how the atoms share the space.", "Our own script averages the atoms' charges, and gives any maximum of the density on a bond between two like atoms of a non-metal or metalloid to those atoms.", "Electrons between the atoms, as in an electride, count as an atom's unless the density has a maximum there.", "The values leave out spin–orbit coupling.", "The remaining notes are on the crystal's structure and ground state.", "r²SCAN can give a metal moments that are too large, or that the real one lacks, and can choose the wrong order."], "values": {"mean_charges_e": {"Nb": 0.64, "W": -0.72, "Mn": -0.42}, "charges_of_unlike_sites_e": {"Nb1": 0.69, "Nb2": 0.59}, "mean_basin_volumes_Å3": {"Nb": 14.8, "W": 19.3, "Mn": 15.0}}, "structure": {"cell": {"a": 3.216, "c": 12.751}, "sites": [["Nb", "2g", 0, 0, 0.127], ["Nb", "2g", 0, 0, 0.3783], ["W", "1c", 0.5, 0.5, 0], ["W", "2h", 0.5, 0.5, 0.2543], ["Mn", "1d", 0.5, 0.5, 0.5]], "relaxed_in": "r²SCAN", "starting_structure": "a calculated one from the Alexandria database"}, "ground_state": {"method": "r²SCAN", "program": "our DFT code", "energy_above_hull_meV_per_atom": 54, "magnetic_order": "antiferromagnetic"}, "run_times": {"this_property": ["Our DFT code, r²SCAN single point with Bader charges, 2 runs (16 atoms, 324 k-points, spin-polarised): 58 to 88 s each on 16 vCPUs (AMD EPYC)."]}}